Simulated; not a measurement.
{"formula": "LaPt2Al2", "space_group": "I4/mmm", "property": "plasma frequency and Fermi velocity", "method": {"name": "r²SCAN", "program": "The DFT code and BoltzTraP2 26.3.1", "known_error": "In our tests on 28 metals, its plasma frequencies missed the measured ones by 13% in the median and were mostly too high, most of all in the magnets Fe and FeSn, at 1.7 and 2.6 times the measured."}, "notes": ["BoltzTraP2 interpolated the bands from 1237 irreducible k-points. The sums over the Fermi surface are at 300 K, without spin–orbit coupling. The plasma frequency is Drude's, unscreened. All electrons are taken to have one mean free path λ, which isn't calculated. Correlations that make electrons heavier are left out."], "values": {"plasma_frequency_eV": 5.69, "rms_fermi_velocity_1e5_m_per_s": 6.2, "resistivity_times_mean_free_path_1e-16_ohm_m2": 9.91, "lowest_plasma_frequency_eV": 3.97, "highest_plasma_frequency_eV": 6.38, "resistivity_times_mean_free_path_along_best_axis_1e-16_ohm_m2": 7.84, "resistivity_times_mean_free_path_along_worst_axis_1e-16_ohm_m2": 21.0}, "structure": {"cell": {"a": 4.192, "c": 11.205}, "sites": [["La", "2a", 0, 0, 0], ["Pt", "4e", 0, 0, 0.3766], ["Al", "4d", 0, 0.5, 0.25]], "relaxed_in": "r²SCAN", "starting_structure": "a calculated one from the Alexandria database"}, "ground_state": {"method": "r²SCAN", "program": "dft", "energy_above_hull_meV_per_atom": 0, "magnetic_order": "none"}, "notes_on_the_results": {"notes": ["The plasma frequency is 6.38 eV in the ab plane and 3.97 along c, with a root mean square of 5.69. On their own k-mesh, these sums have 0.64 states per eV and atom at the Fermi level.", "The resistivity times λ is 7.84 × 10⁻¹⁶ Ω m² in the ab plane and 21.0 along c, with a harmonic mean of 9.91."]}, "run_times": {"this_property": ["r²SCAN single point with band energies, 5 runs (5 atoms, 512 k-points): from 8 s (bands at 89 k-points) to 18 s (bands at 320 k-points) on 4 vCPUs (AMD EPYC), summing to 61 s.", "r²SCAN single point with band energies, 2 runs (5 atoms, 512 k-points): 9 s (bands at 525 k-points) and 12 s (bands at 1,237 k-points) on 16 vCPUs (AMD EPYC).", "BoltzTraP2, band interpolation and Boltzmann transport, 4 runs (5 atoms, 5 bands): from 10 s (187 irreducible k-points) to 17 s (1,237 irreducible k-points) on 4 vCPUs (Intel Xeon), summing to 50 s.", "Together these used 13 vCPU-minutes."]}}